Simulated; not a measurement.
{"formula": "Ba2LaCu2CoO7", "space_group": "Pmmm", "property": "band gap and magnetic moments under pressure", "method": {"name": "r²SCAN+U (U = 2.3 eV on Co), from cells of slightly less and more volume with the shape and atoms relaxed, at 0 K", "program": "dft", "known_error": "In our tests of r²SCAN on nine mostly stiff crystals without moments, the gap's dE/d ln V was on average 1.0 eV from the measured one and its dE/dP 7 meV per GPa, though a soft crystal's error per GPa can be many times that, and those tests say nothing of a magnet's slopes."}, "notes": ["The remaining notes are on the crystal's structure and ground state.", "r²SCAN binds monovalent Cu in oxides too weakly against divalent Cu and the metal, by about 0.1 eV for each Cu atom in our test against measurement. So it makes Cu₂O unstable against CuO and Cu, though the real one is stable.", "r²SCAN+U can choose the wrong magnetic order, or give one to a crystal that really has none."], "caution": "The crystal's structure or ground state is in some doubt; see the notes after the results.", "values": {"gap_slope_with_pressure_meV_per_GPa": -12.6, "gap_slope_with_log_volume_eV": 1.47, "least_direct_gap_slope_with_log_volume_eV": -1.84, "log_moment_slope_with_log_volume": 0.1, "hydrostatic_bulk_modulus_GPa": 116}, "structure": {"cell": {"a": 3.906, "b": 3.911, "c": 11.808}, "sites": [["Ba", "2q", 0, 0, 0.3171], ["La", "1a", 0, 0, 0], ["Cu", "2t", 0.5, 0.5, 0.1509], ["Co", "1h", 0.5, 0.5, 0.5], ["O", "1d", 0.5, 0, 0.5], ["O", "2r", 0, 0.5, 0.1351], ["O", "2s", 0.5, 0, 0.1335], ["O", "2t", 0.5, 0.5, 0.3477]], "relaxed_in": "r²SCAN+U (U = 2.3 eV on Co)", "starting_structure": "a calculated one from the Materials Project"}, "ground_state": {"method": "r²SCAN+U", "program": "dft", "energy_above_hull_meV_per_atom": 21, "band_gap_eV": 0.19, "magnetic_order": "antiferromagnetic"}, "notes_on_the_results": {"notes": ["With 1% less and more volume (steps of 0.01 in ln V), and the shape and atoms relaxed, in the same magnetic order, the pressure changes by +1.20 and −1.13 GPa, which is a bulk modulus of 116 GPa. Each 1% of volume changes a by 0.25%, b by 0.20% and c by 0.55%.", "The r²SCAN+U gap changes by −14 meV when squeezed and by +15 meV when stretched, so dE/d ln V is 1.47 eV and dE/dP is −12.6 meV per GPa.", "The least direct gap changes by +18 meV when squeezed and by −19 meV when stretched, so its dE/d ln V is −1.84 eV and its dE/dP is 15.9 meV per GPa.", "The integral of the spin density's size, which is 0.28 μB per atom, changes by −0.10% when squeezed and by +0.09% when stretched, so d ln m/d ln V is 0.10.", "The remaining notes are on the crystal's structure and ground state.", "The crystal has moments on Cu, which has no U, and in our tests on such compounds so narrow a gap in r²SCAN+U was typically a seventh of HSE06's."]}, "run_times": {"this_property": ["r²SCAN+U relaxation in a fixed cell, 7 runs (26 atoms, 120 k-points, spin-polarised): from 35 s (1 step) to 93 s (5 steps) on 16 vCPUs (AMD EPYC), summing to 7.1 min.", "r²SCAN+U single point with band energies, 3 runs (26 atoms, 120 k-points, bands at 116 k-points, spin-polarised): 61 s to 1.8 min each on 16 vCPUs, summing to 3.9 min.", "Together these used 2.9 vCPU-hours."]}}